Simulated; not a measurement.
{"formula": "Ga2O3", "space_group": "C2/m", "property": "relaxed structure and ground state", "method": {"name": "PBE", "program": "dft", "in_general": "The crystal is relaxed with density functional theory in a plane-wave PAW code, using PBE, a GGA functional, with spin. DFT starts from a learned potential's guess (PET-MAD or PET-OMat) where that lies near the starting structure, and from the starting structure too where the guess goes far. A few collinear magnetic orders are tried wherever a moment survives, and the relaxation keeps the starting symmetry unless such an order lowers it. All this is at 0 K, for perfectly ordered crystals, without zero-point energy, spin–orbit coupling, a Hubbard U or long-range dispersion forces."}, "values": {"volume_Å3_per_atom": 10.96, "density_g_per_cm3": 5.68, "formation_energy_eV_per_atom": -1.822, "band_gap_eV": 2.01, "least_direct_gap_eV": 2.03, "magnetic_order": "none"}, "structure": {"cell": {"a": 12.455, "b": 3.083, "c": 5.877, "beta": 103.7}, "sites": [["Ga", "4i", 0.0899, 0, 0.2947], ["Ga", "4i", 0.3415, 0, 0.1858], ["O", "4i", 0.1635, 0, 0.6092], ["O", "4i", 0.1737, 0, 0.0643], ["O", "4i", 0.496, 0, 0.7567]], "relaxed_in": "PBE", "starting_structure": "a measured one from the Crystallography Open Database", "before_relaxation": {"space_group": "C2/m", "cell": {"a": 12.214, "b": 3.037, "c": 5.798, "beta": 103.83}, "sites": [["Ga", "4i", 0.0905, 0, 0.2946], ["Ga", "4i", 0.3413, 0, 0.186], ["O", "4i", 0.1645, 0, 0.6098], ["O", "4i", 0.1733, 0, 0.0632], ["O", "4i", 0.4959, 0, 0.7566]]}}, "measured": ["Measured at 273 K: a = 12.214 Å, b = 3.037 Å, c = 5.798 Å and β = 103.83° (Åhman et al., Acta Crystallographica C, 1996; COD 2004987). The relaxed volume is 5.0% larger. In the measured cell, the relaxed fractional coordinates put every atom within 0.02 Å of its measured place."], "notes_on_the_results": {"notes": ["Relaxed Ga₂O₃: space group C2/m, 10 atoms in the primitive cell, 10.96 Å³ per atom, 5.68 g/cm³", "Neighbours: Ga1 has 4 O (3 at 1.86 and 1 at 1.90 Å) [GaO₄ tetrahedron, angles 106 to 119°]. Ga2 has 6 O (3 at 1.97, 1 at 2.04 and 2 at 2.11 Å) [GaO₆ octahedron, angles 81 to 103°]. O1 has 3 Ga (1 at 1.86 and 2 at 1.97 Å). O2 has 4 Ga (1 at 1.90, 1 at 2.04 and 2 at 2.11 Å). O3 has 3 Ga (2 at 1.86 and 1 at 1.97 Å). The shortest Ga–Ga distance is 3.08 Å.", "Formation energy: −1.822 eV per atom, from α-Ga (space group Cmce) and O₂ molecules.", "Magnetism: no moments survive from a start with parallel spins.", "Band gap (PBE): 2.01 eV, indirect, from a point near k = (1, 0.1, −0.5) to Γ. The least direct gap is 2.03 eV, at Γ. Here k is in the reciprocal axes of the conventional cell."]}, "run_times": {"this_calculation": ["PBE single point, 2 runs (10 atoms): 7 s (405 k-points) and 10 s (96 k-points, spin-polarised) on 4 vCPUs (Intel Xeon).", "PBE relaxation (10 atoms, 96 k-points, 7 steps): 18 s on 4 vCPUs (Intel Xeon).", "PBE single point with band energies, 3 runs (10 atoms, 96 k-points): from 5 s (bands at 34 k-points) to 10 s (bands at 179 k-points) on 4 vCPUs (Intel Xeon), summing to 24 s.", "Together these used 3.9 vCPU-minutes."]}}